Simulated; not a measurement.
{"formula": "Ag2VF6", "space_group": "P4_2/mnm", "property": "surface energy and band edges", "of": {"face": "(0 0 1)", "termination": "Ag, with 2 F at 0.30 Å beneath it as cut"}, "method": {"name": "r²SCAN+U (U = 1 eV on V) on a slab, with HSE06 for the band edges that are marked so", "program": "dft", "known_error": "Magnets with a gap are untested, and on ten faces of other crystals ionisation energies were on average 0.8 eV too low in r²SCAN and 0.4 eV off in HSE06, and up to 1.7 and 1.1 too low. No slab in those tests had a U."}, "notes": ["The slab was started in the crystal's magnetic order, and no other was tried at the face.", "The moments are sizes, for each element's outermost atoms, however deep those lie. Each is within a sphere whose radius is about 0.4 of its atom's shortest bond, so a change in that bond at the face changes the value by that alone.", "The cut breaks 15.2 Ag–F (2.49 Å) bonds per nm², for the two new faces together.", "In the slab's middle, the orbitals that have a U started from the crystal's own filling. Near its faces they went on from a thinner slab's, which had started from that too. The free atoms were slightly shaken. The outer ions' other fillings weren't searched, and one may lie lower.", "The slab is bare and stoichiometric. A learned potential (PET-OMat) chose its cut and starting positions, from which r²SCAN+U relaxed it, with its middle held. A reconstruction may have been missed.", "The remaining notes are on the crystal's structure and ground state.", "In our tests on five chlorides and bromides, the gap in r²SCAN with a U was up to 1.5 eV too narrow. We have tested no fluoride, whose gap may be several eV too narrow.", "r²SCAN+U can choose the wrong magnetic order, or give one to a crystal that really has none.", "A U can give moments to a compound with one d electron that really has none, as it does the metal SrVO₃, and VO₂, whose ions really pair."], "caution": "Some of these results are doubtful; see the notes after them.", "values": {"surface_energy_J_per_m2": 0.29, "ionisation_energy_eV": 5.9, "electron_affinity_eV": 4.69, "ionisation_energy_hse06_eV": 7.01, "electron_affinity_hse06_eV": 4.13, "gap_at_face_eV": 1.21, "tensile_surface_stress_averaged_over_directions_N_per_m": 0.5, "outer_atoms_move_out_from_slab_middle_A": {"Ag": -0.26}, "moment_within_spheres_of_topmost_atoms_μB": {"V": 0.78}, "their_moment_within_spheres_in_the_crystal_μB": {"V": 0.79}}, "structure": {"cell": {"a": 5.137, "c": 10.299}, "sites": [["Ag", "4e", 0, 0, 0.3385], ["V", "2a", 0, 0, 0], ["F", "4f", 0.2487, 0.2487, 0], ["F", "8j", 0.3218, 0.3218, 0.3678]], "relaxed_in": "r²SCAN+U (U = 1 eV on V)", "starting_structure": "a calculated one from the Open Quantum Materials Database", "slab": {"atoms": 36, "thickness_A": 20.6, "surface_cell": {"a": 5.14, "b": 5.14, "gamma": 90.0}}}, "ground_state": {"method": "r²SCAN+U", "program": "dft", "energy_above_hull_meV_per_atom": 8, "magnetic_order": "antiferromagnetic", "kind_of_order_is_decided_in_this_method": false}, "notes_on_the_results": {"notes": ["In HSE06 the crystal and the slab may have their open shells in different states, so its band edges are less sure.", "The remaining notes are on the crystal's structure and ground state.", "The crystal lies 8 meV per atom above another structure of this formula, one from our own calculations in space group P-1.", "The magnetic order is undecided, since the lowest states are too close to rank with confidence.", "The gap depends on the order: in r²SCAN+U and on the same k-points, another state, with a net moment of 1.0 μB per formula unit, has a gap that is 0.08 eV narrower."]}, "run_times": {"this_property": ["The learned potential PET-OMat, first guess at the structure, which DFT may not use (18 atoms): 11 s on 4 vCPUs (AMD EPYC).", "The learned potential PET-OMat, screening and relaxations of candidate slabs, 4 runs: from 58 s (at most 96 atoms, 1 face) to 9.3 min (at most 96 atoms, 12 faces) on 16 vCPUs (AMD EPYC), summing to 18 min.", "r²SCAN+U relaxation in a fixed cell, 8 runs (spin-polarised): from 34 s (18 atoms, 48 k-points, 6 steps) to 19 min (54 atoms, 6 k-points, cell with vacuum, 35 steps) on 16 vCPUs, summing to 35 min.", "r²SCAN+U single point, 4 runs (18 atoms, spin-polarised): from 17 s (42 k-points) to 28 s (48 k-points) on 4 vCPUs (AMD EPYC), summing to 89 s.", "r²SCAN+U single point, 6 runs (spin-polarised, cell with vacuum): from 14 s (18 atoms, 16 k-points) to 2.2 min (90 atoms, 8 k-points) on 16 vCPUs, summing to 5.5 min.", "r²SCAN+U single point with band energies, 2 runs (spin-polarised, cell with vacuum): 1.7 min (36 atoms, 16 k-points, bands at 38 k-points) and 4.3 min (90 atoms, 8 k-points, bands at 22 k-points) on 16 vCPUs (AMD EPYC).", "r²SCAN+U single point with band energies (18 atoms, 32 k-points, bands at 1 k-point, spin-polarised): 16 s on 4 vCPUs (AMD EPYC).", "HSE06 single point with band energies (18 atoms, 32 k-points, bands at 4 k-points, spin-polarised): 58 s on 16 vCPUs (AMD EPYC).", "HSE06 single point, unfinished (54 atoms, 6 k-points, spin-polarised, cell with vacuum): 10 h on 16 vCPUs (AMD EPYC).", "HSE06 single point (18 atoms, 9 k-points, spin-polarised, cell with vacuum): 5.1 min on 16 vCPUs (AMD EPYC).", "Together these used 179 vCPU-hours.", "These runs were for 3 cuts of its faces together."]}}